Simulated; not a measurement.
{"formula": "Mg2TaPd8", "space_group": "C2/m", "property": "Bader charges", "method": {"name": "r²SCAN, with Bader's analysis of the density", "program": "our DFT code", "known_error": "In our tests on over 100 crystals, our DFT code's and VASP's mean charges of an element differed by 0.01 e in the median, and by about 0.3 e at most, in perchlorates, where our DFT code's match a calculation with all the electrons."}, "notes": ["Sites are numbered by element in the order of the structure's list, and are given only where an element's atoms differ by 0.05 e or more.", "A Bader charge is not an oxidation state: in a salt it's usually smaller, and in an alloy it also counts how the atoms share the space.", "Our own script averages the atoms' charges, and gives any maximum of the density on a bond between two like atoms of a non-metal or metalloid to those atoms.", "Electrons between the atoms, as in an electride, count as an atom's unless the density has a maximum there.", "The values leave out spin–orbit coupling."], "values": {"mean_charges_e": {"Mg": 1.59, "Ta": 1.65, "Pd": -0.6}, "charges_of_unlike_sites_e": {"Pd1": -0.69, "Pd2": -0.61, "Pd3": -0.69, "Pd4": -0.42}, "mean_basin_volumes_Å3": {"Mg": 5.5, "Ta": 12.9, "Pd": 18.1}}, "structure": {"cell": {"a": 14.105, "b": 3.997, "c": 6.246, "beta": 106.58}, "sites": [["Mg", "4i", 0.279, 0, 0.3493], ["Ta", "2a", 0, 0, 0], ["Pd", "4i", 0.0932, 0, 0.4487], ["Pd", "4i", 0.1786, 0, 0.9163], ["Pd", "4i", 0.3633, 0, 0.8211], ["Pd", "4i", 0.4588, 0, 0.2716]], "relaxed_in": "r²SCAN", "starting_structure": "a calculated one from the Alexandria database"}, "ground_state": {"method": "r²SCAN", "program": "our DFT code", "energy_above_hull_meV_per_atom": 79, "magnetic_order": "none"}, "run_times": {"this_property": ["Our DFT code, r²SCAN single point with Bader charges (11 atoms, 600 k-points): 11 s on 16 vCPUs (AMD EPYC)."]}}